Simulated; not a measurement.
{"formula": "Cs2YbIBrCl2", "space_group": "I4mm", "property": "band gap", "method": {"name": "HSE06, without phonons or spin–orbit coupling, but for the values that name the coupling", "program": "dft", "known_error": "In our tests on two compounds of divalent ytterbium, HSE06's gap without spin–orbit coupling was 0.3 and 0.85 eV narrower than the measured one."}, "notes": ["The change that spin–orbit coupling makes to the gap is from HSE06 made self-consistent with it.", "HSE06 puts ytterbium's filled 4f levels too high, so a gap that starts from them is too narrow, and far too narrow with the coupling.", "The remaining notes are on the crystal's structure and ground state.", "r²SCAN binds trivalent Yb too weakly, by about 0.6 eV for each Yb atom beyond its usual error, and divalent YbCl₂ by 0.4, in our tests against measurement.", "r²SCAN puts ytterbium's filled 4f states too high, so the real gap may be much wider than r²SCAN's."], "structure": {"cell": {"a": 5.394, "c": 18.359}, "sites": [["Cs", "2a", 0, 0, 0], ["Cs", "2a", 0, 0, 0.2697], ["Yb", "2a", 0, 0, 0.6274], ["I", "2a", 0, 0, 0.7979], ["Br", "2a", 0, 0, 0.4723], ["Cl", "4b", 0, 0.5, 0.1315]], "relaxed_in": "r²SCAN+rVV10", "starting_structure": "a calculated one from the Open Quantum Materials Database"}, "values": {"band_gap_eV": 3.15, "gap_type": "direct", "valence_top_at": "Γ", "conduction_bottom_at": "Γ", "least_direct_gap_eV": 3.15, "band_gap_with_spin_orbit_eV": 2.52, "least_direct_gap_with_spin_orbit_eV": 2.52}, "ground_state": {"method": "r²SCAN+rVV10", "program": "dft", "energy_above_hull_meV_per_atom": 3, "band_gap_eV": 1.05, "band_gap_with_spin_orbit_eV": 0.52, "magnetic_order": "none"}, "run_times": {"this_property": ["HSE06 single point with band energies (7 atoms, 75 k-points, bands at 4 k-points): 2.8 min on 16 vCPUs (Intel Xeon).", "HSE06 single point (7 atoms, 3×3×3 k-mesh): 24 s on 16 vCPUs (Intel Xeon).", "HSE06+SOC single point (7 atoms, 3×3×3 k-mesh): 2.7 min on 16 vCPUs (Intel Xeon).", "Together these used 94 vCPU-minutes."]}}